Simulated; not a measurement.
{"formula": "PbFeCr2F8", "space_group": "P-1", "property": "electric field gradients and quadrupole couplings", "method": {"name": "r²SCAN+U (U = 2.5 eV on Fe and 1 eV on Cr)", "program": "dft", "known_error": "In our tests on 74 crystals, none a known magnet or with a U, 83 quadrupole couplings lay typically 10% from the measured ones, but small ones can be far off, and in four salts with nearly degenerate d orbitals Fe's Mössbauer splittings were mostly 1.6 to 3 times too large."}, "notes": ["The gradients are for atoms at rest. Vzz is the tensor's principal value of largest size. A coupling is the size of eQVzz/h, for the isotope's tabulated quadrupole moment Q (Stone, IAEA, INDC(NDS)-0833, 2021). A site's number counts its element's sites in the structure's order.", "Spin–orbit coupling is left out, which can move the gradients at and beside Pb. In our tests it moved some heavy elements' by next to nothing, and Bi's in Bi₂Se₃ by over half.", "We haven't compared a gradient at Pb with measurement, so the known error doesn't cover it.", "The gradients are those of the magnetic state, whose order, uneven filling of the orbitals or slight distortion can give a site a gradient or an asymmetry that the structure's symmetry forbids. Where it makes a site's atoms differ, the largest is given. An NQR line leaves out the hyperfine field of that order, which would split it.", "The remaining notes are on the crystal's structure and ground state.", "In our tests on five chlorides and bromides, the gap in r²SCAN with a U was up to 1.5 eV too narrow. We have tested no fluoride, whose gap may be several eV too narrow.", "With spin–orbit coupling a gap in r²SCAN+U is usually too narrow, so it needn't be nearer the real one than the gap without.", "r²SCAN+U can choose the wrong magnetic order, or give one to a crystal that really has none."], "caution": "Some of these results are doubtful; see the notes after them.", "structure": {"cell": {"a": 4.429, "b": 5.032, "c": 7.584, "alpha": 84.54, "beta": 90.97, "gamma": 86.9}, "sites": [["Pb", "1a", 0, 0, 0], ["Fe", "1b", 0, 0, 0.5], ["Cr", "2i", 0.477, 0.4959, 0.2768], ["F", "2i", 0.1379, 0.7593, 0.3005], ["F", "2i", 0.1739, 0.7626, 0.7355], ["F", "2i", 0.3374, 0.259, 0.4798], ["F", "2i", 0.4304, 0.2719, 0.9354]], "relaxed_in": "r²SCAN+U (U = 2.5 eV on Fe and 1 eV on Cr)", "starting_structure": "a calculated one from the Alexandria database"}, "values": {"sites": {"Pb": {"Vzz_1e21_V_per_m2": -14.4, "asymmetry": 0.92}, "Fe": {"Vzz_1e21_V_per_m2": 16.9, "asymmetry": 0.29}, "Cr": {"Vzz_1e21_V_per_m2": 1.22, "asymmetry": 0.18, "Vzz_axis": "at 60° to its shortest bond (to F)", "isotope": "53Cr", "quadrupole_coupling_size_MHz": 4.41, "highest_NQR_line_MHz": 2.22}, "F1": {"Vzz_1e21_V_per_m2": 6.1, "asymmetry": 0.82}, "F2": {"Vzz_1e21_V_per_m2": -5.38, "asymmetry": 0.77}, "F3": {"Vzz_1e21_V_per_m2": 6.97, "asymmetry": 0.88}, "F4": {"Vzz_1e21_V_per_m2": 5.64, "asymmetry": 0.65}}}, "ground_state": {"method": "r²SCAN+U", "program": "dft", "energy_above_hull_meV_per_atom": 93, "magnetic_order": "ferrimagnetic", "kind_of_order_is_decided_in_this_method": false}, "notes_on_the_results": {"notes": ["By Löwdin's projections, Cr's d orbitals hold 4.39 electrons, and dxy + dx²−y² − (dxz + dyz)/2 − dz² is +0.26, with z along the axis of Vzz. These counts move charge from anions to cations, so they compare only between sites with like neighbours, and to about 0.03 electron. A positive imbalance makes Vzz more positive, but uneven p orbitals, which aren't counted, often outweigh it.", "Where the asymmetry is near 1, Vzz's sign and axis say little.", "The remaining notes are on the crystal's structure and ground state.", "The crystal's relaxation moved far from the starting structure.", "The lowest calculated mixture of competing phases rests on the fitted energy of Fe, with which that metal's compounds are usually off by 0.1 eV for each of its atoms, and seldom by over 0.3. Alloys and other metal-rich compounds of Fe are left out in r²SCAN+U, and one of them might lower the mixture.", "The magnetic order is undecided, since the lowest states are too close to rank with confidence.", "The gap depends on the order: in r²SCAN+U and on the same k-points, another state, with opposed spins and no net moment, has a gap that is 0.14 eV wider.", "The electrons with a U may settle in several states, and this is the lowest that a search found in this cell."]}, "run_times": {"this_property": ["r²SCAN+U single point with electric field gradients (12 atoms, 240 k-points, spin-polarised): 45 s on 16 vCPUs (AMD EPYC).", "r²SCAN+U single point (12 atoms, 240 k-points, spin-polarised): 47 s on 16 vCPUs (AMD EPYC).", "Together these used 25 vCPU-minutes."]}}